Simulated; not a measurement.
{"material": "amorphous SiO₂/largely crystalline HfO₂ with an oxide layer of 50% Ag and 50% Tl", "family": "dipole layers between amorphous silica and largely crystalline hafnia", "design": {"dopant": "Ag", "codopant": "Tl", "share": 50}, "added_cations_1e14_per_cm2": {"Ag": 3.63, "Tl": 3.63}, "method": "Learned potentials made this structure. NEP89 quenched the two films, and PET-MAD relaxed them, and then, with every mass set to 25 u, melted the middle of the stack at 5000 K, held it at 3200 K for 4.5 ps, cooled it to 1400 K in 9 ps and then to 100 K, and relaxed it. r²SCAN at 500 eV (PAW, Γ point, dipole correction) then relaxed it for up to 12 steps, towards 0.12 eV/Å. Atoms tagged 0 stayed where the potentials put them, and those tagged 2 moved as one body. The undoped stacks' and crystalline oxides' values were calculated beforehand in the DFT code, with the same PAW files. A threshold shift is the vacuum step of a blank, which is the same stack with a layer of HfO₂, less this stack's.", "check_against_measurements": "This method missed its check: for six elements, differences between mean shifts were 0.32 V off, where 0.25 was allowed and predicting no change gives 0.44. That supports a large change's direction, and not its size. The other quantities are unchecked. No measured shift was compared for Ag. No measured shift was compared for Tl.", "limits": "There is no silicon channel, gate metal or fixed charge, and the layer was put at the interface by hand. The potentials have no explicit long-range electrostatics. PET-MAD's energies favour large dipoles more than r²SCAN's do, so it probably exaggerates differences between layers. The slab's free faces can set its gap. The melt's height is fixed by an assumed volume for each oxide, which the added thickness mostly repeats.", "note": "This is one small glass. Its step scatters from glass to glass by 0.6 to 1.2 V, depending on the layer, so only the mean of many is a prediction. A state's shares are as the DFT code divides it among the atoms, and another division would give other shares.", "zero_of_the_shifts": "The blank only adds HfO₂ to HfO₂, which should shift nothing, yet its vacuum step lies 0.26 ± 0.05 V from that of the stack with no layer, for an unknown cause. So the zero of these shifts is unsure by about that much, and those from the blank were mostly more negative than the measured ones.", "threshold_shift_of_all_cells_V": {"mean": -0.949, "standard_error": 0.081, "cells": 123, "mean_from_the_stack_with_no_layer": -0.672}, "r2SCAN": {"vacuum_step_hafnia_less_silica_eV": 0.247, "slab_gap_eV": 2.104, "highest_filled_state_shares": {"O": 0.49, "Si": 0.0, "Hf": 0.04, "Ag": 0.42, "Tl": 0.06}, "lowest_empty_state_shares": {"O": 0.39, "Si": 0.03, "Hf": 0.04, "Ag": 0.29, "Tl": 0.26}, "threshold_shift_V": -1.772, "largest_force_left_eV_per_angstrom": 0.064, "dopants": {"Ag": {"effective_coordination_number": 3.41, "oxygen_bond_angstrom": 2.332, "share_of_its_oxygens_on_Si": 0.17, "share_of_its_oxygens_on_Hf": 0.83}, "Tl": {"effective_coordination_number": 2.67, "oxygen_bond_angstrom": 2.525, "share_of_its_oxygens_on_Si": 0.38, "share_of_its_oxygens_on_Hf": 0.62}}, "Si_O_Si_bridges": 46, "oxygens_on_one_Si": 4, "O_O_bonds": 0}, "structure_from_the_learned_potentials": {"cell_angstrom": [10.5, 10.5, 29.0], "elements": "O Si Si O O O Si O O O O Si O Si Si O Si Si O O O Si Si O O O O O O O O O Si O O O Si Si O O O Si O O O O Si O Si O Si O O O O Si O O Si Si O O Si Si O O Si O Si O O O Hf O O Hf O O Hf O O O Hf Hf Hf O O Hf O O Hf O O Hf O O O Hf O O O O O O Hf Hf O O O O O O O O O O O Hf Hf O O O O O O Hf Hf O O Hf O O Hf Hf Hf O O O O Hf O Hf Hf Hf O Ag Ag Tl Ag Ag Tl Tl O O Tl O", "tags": "110111100111101011111011101101111001010000000011000001100111110010010000122122112221122122111222111111122111211212221221112122122211222221111221111111111111", "positions_angstrom": [[1.628, 2.613, 9.802], [1.902, 8.184, 9.558], [0.545, 3.571, 9.004], [0.755, 2.177, 12.269], [10.274, 4.349, 10.201], [8.456, 2.747, 12.03], [4.907, 2.638, 11.976], [4.433, 6.752, 5.417], [5.133, 9.379, 5.913], [8.402, 9.589, 10.737], [4.862, 5.497, 9.672], [9.588, 5.615, 10.934], [9.2, 0.469, 12.88], [8.955, 9.348, 7.053], [5.601, 8.946, 13.731], [5.259, 4.156, 5.473], [0.48, 7.805, 12.152], [8.5, 9.533, 12.357], [1.731, 7.96, 13.114], [5.217, 2.121, 10.413], [8.348, 5.263, 11.944], [8.358, 6.497, 8.307], [3.893, 9.914, 11.25], [5.98, 3.882, 12.216], [2.828, 0.667, 11.393], [4.256, 7.725, 7.854], [8.994, 6.599, 9.793], [0.218, 6.223, 11.893], [6.817, 6.023, 8.231], [5.15, 1.728, 13.279], [9.595, 8.421, 12.765], [7.065, 9.291, 13.031], [5.822, 0.826, 9.564], [9.848, 2.943, 8.029], [9.446, 10.3, 8.267], [5.422, 7.412, 14.135], [4.066, 5.213, 5.851], [2.114, 2.149, 11.297], [5.896, 3.523, 7.883], [5.955, 1.586, 5.958], [10.474, 4.151, 5.74], [6.244, 3.152, 6.337], [1.408, 8.662, 8.09], [2.59, 8.597, 5.85], [10.284, 9.016, 6.128], [8.441, 7.936, 7.627], [7.466, 3.962, 11.569], [9.842, 1.208, 10.403], [6.064, 0.06, 6.571], [7.864, 3.404, 6.151], [1.165, 8.214, 6.557], [2.559, 4.74, 5.403], [1.379, 4.453, 7.906], [7.409, 1.083, 9.444], [4.304, 9.276, 12.69], [1.242, 4.994, 6.355], [0.971, 6.608, 6.386], [2.478, 6.64, 9.432], [9.711, 1.722, 11.926], [8.776, 0.254, 9.655], [5.341, 10.172, 10.583], [7.209, 4.098, 9.975], [9.262, 3.897, 6.815], [3.867, 6.323, 8.644], [3.172, 8.93, 10.212], [5.434, 0.229, 8.071], [4.122, 8.143, 6.256], [0.707, 8.386, 10.629], [6.134, 4.733, 8.944], [9.126, 5.378, 7.457], [7.634, 10.082, 6.414], [3.843, 5.244, 7.45], [3.815, 2.36, 18.186], [5.525, 7.745, 21.78], [5.523, 10.468, 21.587], [0.247, 2.449, 18.141], [9.024, 7.745, 21.779], [7.276, 5.259, 23.541], [0.446, 7.451, 18.325], [0.244, 3.911, 19.588], [9.027, 10.468, 21.587], [0.274, 2.818, 23.591], [9.024, 3.966, 23.168], [8.913, 5.071, 19.42], [7.252, 2.392, 18.159], [3.773, 5.259, 23.542], [9.022, 2.494, 21.779], [3.78, 7.635, 18.346], [3.773, 8.067, 23.594], [7.274, 2.817, 23.597], [8.96, 10.395, 19.522], [0.3, 1.154, 19.922], [9.276, 6.49, 17.81], [9.026, 9.215, 23.17], [0.275, 8.067, 23.593], [0.275, 0.01, 23.544], [0.074, 9.146, 19.325], [2.082, 4.883, 19.492], [2.037, 6.224, 17.926], [2.076, 8.744, 17.831], [7.271, 3.832, 19.667], [7.162, 2.188, 15.918], [3.772, 1.102, 19.829], [0.273, 5.26, 23.542], [2.025, 3.965, 23.168], [5.463, 1.403, 15.311], [3.812, 3.818, 19.708], [8.926, 3.656, 17.873], [7.274, 0.008, 23.544], [1.958, 1.068, 17.908], [5.542, 3.514, 17.904], [9.026, 5.219, 21.584], [5.09, 6.111, 17.739], [2.025, 10.468, 21.587], [5.525, 5.219, 21.586], [5.525, 2.494, 21.781], [7.401, 9.222, 19.41], [5.525, 3.966, 23.168], [7.274, 6.63, 22.068], [0.344, 6.404, 19.968], [5.336, 8.756, 17.843], [9.052, 1.079, 17.894], [2.025, 2.493, 21.779], [7.231, 1.194, 19.88], [3.774, 2.818, 23.594], [3.774, 1.379, 22.07], [5.545, 4.992, 19.414], [7.275, 8.067, 23.595], [2.023, 5.219, 21.585], [2.025, 9.215, 23.169], [2.096, 3.555, 17.881], [3.738, 9.103, 19.769], [0.273, 6.629, 22.067], [5.525, 9.215, 23.17], [0.273, 1.379, 22.068], [2.024, 7.745, 21.777], [3.774, 0.009, 23.545], [3.849, 2.224, 16.026], [0.178, 2.858, 16.057], [2.005, 10.25, 19.393], [3.763, 6.368, 19.955], [7.273, 1.379, 22.07], [3.774, 6.63, 22.067], [5.548, 10.139, 19.343], [3.314, 3.115, 11.882], [1.788, 1.554, 15.405], [8.671, 4.16, 15.68], [2.272, 9.535, 14.632], [9.236, 1.385, 15.138], [7.289, 7.602, 17.842], [2.021, 4.632, 15.696], [3.706, 6.235, 12.662], [5.54, 0.987, 17.775], [5.408, 9.956, 14.973], [6.445, 5.918, 15.759], [7.255, 6.291, 19.923]]}, "structure_after_r2SCAN": {"cell_angstrom": [10.5, 10.5, 29.0], "elements": "O Si Si O O O Si O O O O Si O Si Si O Si Si O O O Si Si O O O O O O O O O Si O O O Si Si O O O Si O O O O Si O Si O Si O O O O Si O O Si Si O O Si Si O O Si O Si O O O Hf O O Hf O O Hf O O O Hf Hf Hf O O Hf O O Hf O O Hf O O O Hf O O O O O O Hf Hf O O O O O O O O O O O Hf Hf O O O O O O Hf Hf O O Hf O O Hf Hf Hf O O O O Hf O Hf Hf Hf O Ag Ag Tl Ag Ag Tl Tl O O Tl O", "tags": "110111100111101011111011101101111001010000000011000001100111110010010000122122112221122122111222111111122111211212221221112122122211222221111221111111111111", "positions_angstrom": [[1.618, 2.592, 9.744], [1.916, 8.206, 9.559], [0.545, 3.571, 9.004], [0.729, 2.202, 12.214], [10.285, 4.348, 10.201], [8.426, 2.737, 11.998], [4.862, 2.688, 11.811], [4.433, 6.752, 5.417], [5.133, 9.379, 5.913], [8.367, 9.599, 10.654], [4.861, 5.494, 9.661], [9.598, 5.618, 10.934], [9.194, 0.433, 12.778], [8.955, 9.348, 7.053], [5.532, 8.989, 13.595], [5.259, 4.156, 5.473], [0.472, 7.815, 12.186], [8.458, 9.511, 12.274], [1.632, 7.998, 13.232], [5.155, 2.236, 10.227], [8.355, 5.254, 11.938], [8.358, 6.497, 8.307], [3.877, 9.976, 11.171], [5.943, 3.909, 12.129], [2.783, 0.694, 11.316], [4.256, 7.725, 7.854], [9.002, 6.599, 9.787], [0.231, 6.231, 11.88], [6.817, 6.023, 8.231], [5.117, 1.635, 12.962], [9.518, 8.377, 12.683], [7.019, 9.29, 12.92], [5.811, 0.901, 9.518], [9.848, 2.943, 8.029], [9.446, 10.3, 8.267], [5.351, 7.459, 13.995], [4.066, 5.213, 5.851], [2.092, 2.166, 11.246], [5.896, 3.523, 7.883], [5.955, 1.586, 5.958], [10.474, 4.151, 5.74], [6.244, 3.152, 6.337], [1.408, 8.662, 8.09], [2.59, 8.597, 5.85], [10.284, 9.016, 6.128], [8.441, 7.936, 7.627], [7.455, 3.969, 11.549], [9.824, 1.242, 10.355], [6.064, 0.06, 6.571], [7.864, 3.404, 6.151], [1.165, 8.214, 6.557], [2.559, 4.74, 5.403], [1.379, 4.453, 7.906], [7.402, 1.143, 9.395], [4.247, 9.226, 12.541], [1.242, 4.994, 6.355], [0.971, 6.608, 6.386], [2.488, 6.659, 9.435], [9.687, 1.724, 11.886], [8.752, 0.29, 9.624], [5.342, 10.286, 10.568], [7.239, 4.112, 9.949], [9.262, 3.897, 6.815], [3.867, 6.323, 8.644], [3.197, 9.015, 10.082], [5.434, 0.229, 8.071], [4.122, 8.143, 6.256], [0.761, 8.402, 10.666], [6.134, 4.733, 8.944], [9.126, 5.378, 7.457], [7.634, 10.082, 6.414], [3.843, 5.244, 7.45], [3.667, 2.708, 17.608], [5.401, 8.092, 21.156], [5.4, 10.815, 20.963], [0.138, 2.783, 17.57], [8.901, 8.091, 21.155], [7.153, 5.605, 22.917], [0.324, 7.764, 17.665], [0.131, 4.257, 19.002], [8.903, 10.815, 20.963], [0.15, 3.165, 22.967], [8.901, 4.312, 22.544], [8.796, 5.407, 18.812], [7.166, 2.726, 17.597], [3.65, 5.606, 22.918], [8.899, 2.841, 21.155], [3.684, 7.922, 17.717], [3.65, 8.414, 22.97], [7.15, 3.164, 22.973], [8.847, 10.677, 18.925], [0.176, 1.485, 19.299], [9.172, 6.807, 17.166], [8.902, 9.562, 22.546], [0.151, 8.414, 22.969], [0.152, 0.356, 22.92], [-0.014, 9.475, 18.655], [1.958, 5.229, 18.887], [1.915, 6.546, 17.293], [1.987, 9.066, 17.119], [7.167, 4.169, 19.084], [7.07, 2.438, 15.422], [3.648, 1.422, 19.222], [0.15, 5.606, 22.918], [1.901, 4.312, 22.544], [5.387, 1.527, 15.045], [3.676, 4.155, 19.107], [8.828, 3.95, 17.307], [7.151, 0.354, 22.92], [1.848, 1.385, 17.296], [5.438, 3.795, 17.346], [8.902, 5.565, 20.96], [4.972, 6.381, 17.144], [1.902, 10.814, 20.963], [5.401, 5.566, 20.962], [5.401, 2.841, 21.157], [7.283, 9.532, 18.866], [5.401, 4.312, 22.544], [7.15, 6.977, 21.444], [0.227, 6.762, 19.328], [5.271, 9.026, 17.317], [8.943, 1.347, 17.288], [1.901, 2.84, 21.155], [7.124, 1.512, 19.267], [3.651, 3.165, 22.97], [3.65, 1.725, 21.446], [5.433, 5.309, 18.825], [7.151, 8.413, 22.972], [1.9, 5.565, 20.961], [1.901, 9.561, 22.545], [1.958, 3.882, 17.292], [3.583, 9.415, 19.127], [0.15, 6.976, 21.443], [5.402, 9.562, 22.546], [0.149, 1.726, 21.445], [1.9, 8.092, 21.153], [3.651, 0.356, 22.921], [3.782, 2.573, 15.47], [0.048, 3.095, 15.465], [1.885, 10.578, 18.777], [3.637, 6.702, 19.336], [7.15, 1.726, 21.446], [3.65, 6.977, 21.444], [5.422, 10.43, 18.779], [3.272, 3.172, 11.78], [1.783, 1.968, 14.711], [8.695, 4.329, 14.932], [2.22, 9.796, 14.681], [9.119, 1.313, 14.964], [7.252, 7.979, 17.183], [1.716, 4.943, 15.085], [3.617, 6.357, 12.602], [5.394, 1.252, 17.185], [5.312, 10.053, 14.764], [6.489, 5.95, 15.359], [7.136, 6.629, 19.28]]}, "run_times": ["melt and quench of 2 cells with the learned potential PET-MAD, 64 runs (156 atoms): 1,989 to 6,281 s each on 4 vCPUs (AMD EPYC, Intel Xeon).", "r²SCAN relaxation, 124 runs (156 atoms): 122 to 889 s each on 16 vCPUs (AMD EPYC, Intel Xeon).", "HSE06 single point, 4 runs (156 atoms): 450 to 810 s each on 16 vCPUs (AMD EPYC, Intel Xeon)."]}